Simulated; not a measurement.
{"title": "Diffusion of Be through Nb₄N₃, by Nb vacancies", "series": ["Be in conducting nitrides, on a metal's site", "Guests in Nb₄N₃, on the Nb site"], "method": "Plane-wave PAW DFT in our DFT code, in a neutral periodic cell of the ideal crystal, of fixed size, at 0 K, with no zero-point energy or spin–orbit coupling. The learned potential PET-OMat-S 1.0 proposed starting structures, and gives none of the values. r²SCAN relaxed them with quicker settings: a 2×2×2 k-mesh, a smearing of 0.2 eV, coarser grids, larger cores for a host's late metals, and plane waves that fade out around 390 eV. r²SCAN's energies are single points at those structures, on a 6×6×6 mesh (interpolated from a coarser one) with that cutoff at 510 eV and a search for lower electronic and magnetic states, and are extrapolated from a smearing of 0.1 eV to none. PBEsol, RPBE and optB86b-vdW gave single points on the coarse mesh, with spin only where r²SCAN has moments and with those structures stretched to each one's own lattice, and take r²SCAN's correction for the mesh. As a second code, VASP repeated r²SCAN's single points on the coarse mesh, at 600 eV and with its own PAW datasets, and takes the same correction. It's left out where its run seems to have lost the guest's moment, or didn't converge.", "search": "The potential found 24 forms and tried 109 paths between them. r²SCAN then made 18 relaxations, screened the saddles that could matter by single points, and made 18 climbing-image elastic bands, from bent starts. No saddle's vibrations were calculated. The search allows one vacancy, within 5.5 Å of the guest, and at most one host atom on a wrong site, so it leaves out clusters of vacancies. This is diffusion through the perfect lattice, while in a real film grain boundaries are often much faster.", "definitions": "The migration barrier is the highest saddle of the lowest path found on which the guest can travel without end, over the defect's lowest form. The pair has to travel as a whole, so the vacancy must also get round the guest, or leave it and come back. A binding energy is positive where the two attract. The activation energies are the highest saddle over the lone guest on its site, with and without the cost of making the vacancy, and hold at low temperature while few guests are paired. But where a vacancy costs less than the binding energy, most guests on these sites are paired in equilibrium, so the one with equilibrium vacancies counts from the pair, and equals the migration barrier. Clusters aren't allowed for. A guest that prefers another sort of site has to pay that difference too. A removed host atom goes to a reservoir at either of two limits. Each is where the host meets that pure element (body-centred cubic Nb; N₂ gas) or, if that comes first, where the other element's vacancies cost nothing. Each method has its own limits, which are named as in r²SCAN. These are outer bounds, which ignore antisites, the host's other compounds and any that the guest would form. A relaxation volume is by how much the defect would swell the crystal at a fixed shape (which the bulk modulus also assumes), and directions are on the conventional cell's three axes.", "known_errors": "Against measurements, the main method's activation energies with equilibrium vacancies, taken at a pure element's chemical potential or midway between the two and not at these records' narrower limits, were 51% off on average (2.25 eV, and at worst 101% too high, for Mo in MoSi₂) for 10 cases in TiC, ZrC, NbC, NiAl, MoSi₂, TiSi₂, CoSi₂ and TiN, and 9 were too high. That misses our mark for the values. The other functionals erred alike. The cell's size and the search's limits explain a part. The rest, which wasn't tested, is probably that real samples are off stoichiometry, and diffuse by clusters of defects or along boundaries. So diffusion in a real film may be many decades faster. The barrier wasn't checked apart from the other terms. In tests, a final mesh 1.6 times as dense moved 9 barriers by 0.01 eV on average (0.4% of their size, and 0.03 eV at most), and 21 vacancies' formation energies by 0.03 eV on average (1.4% of their size, and 0.13 eV at most). Cells of twice the size moved 14 barriers by 0.09 eV on average (3.0% of their size, and 0.39 eV at most), and 12 vacancies' formation energies by 0.07 eV on average (2.3% of their size, and 0.29 eV at most). VASP in our DFT code's place moved 7 barriers by 0.01 eV on average (0.3% of their size, and 0.02 eV at most), and 4 vacancies' formation energies by 0.01 eV on average (0.3% of their size, and 0.02 eV at most). The search can miss a lower path or form. Of 53 routes that a test searched again, twice as hard and with other potentials, 4 ended with a saddle or a resting form over 0.1 eV lower, and 2 with one that much higher, by up to 23% of the barrier. Binding energies are less sure in proportion. The denser mesh moved 7 of them by 0.03 eV on average (9% of their size, and 0.06 eV at most), and the larger cells moved 10 by 0.04 eV (10%, and 0.14 eV at most).", "host": {"name": "Nb₄N₃", "structure": "Nb₄N₃ type, which is rock salt with ordered vacancies on a quarter of the nitrogen sites", "space_group": "I4/mmm (139)", "r²SCAN lattice constants, Å": [4.396, 4.396, 8.615], "r²SCAN bulk modulus, GPa": 299, "supercell": "112 sites, at least 12.31 Å from their images", "formation energy, eV per atom": {"r²SCAN": -1.13, "PBEsol": -1.17, "RPBE": -0.84, "optB86b-vdW": -1.16, "r²SCAN in VASP": -1.14}, "r²SCAN mean Bader charges, e": {"Nb": 1.36, "N": -1.82}, "r²SCAN chemical potentials, in eV from the pure elements'": {"Nb-rich (where N vacancies cost nothing)": {"Nb": -0.1, "N": -2.51}, "N-rich (where Nb vacancies cost nothing)": {"Nb": -1.73, "N": -0.34}}}, "values": {"migration barrier, eV": {"r²SCAN": 3.49, "PBEsol": 3.3, "RPBE": 3.23, "optB86b-vdW": 3.23, "r²SCAN in VASP": 3.51}, "vacancy's formation energy, eV": {"against pure Nb": {"r²SCAN": 1.73, "PBEsol": 2.21, "RPBE": 1.45, "optB86b-vdW": 2.07, "r²SCAN in VASP": 1.73}, "Nb-rich (where N vacancies cost nothing)": {"r²SCAN": 1.63, "PBEsol": 2.2, "RPBE": 1.37, "optB86b-vdW": 2.05, "r²SCAN in VASP": 1.63}, "N-rich (where Nb vacancies cost nothing)": {"r²SCAN": 0.0, "PBEsol": 0.16, "RPBE": 0.0, "optB86b-vdW": 0.04, "r²SCAN in VASP": 0.0}}, "activation energy with equilibrium vacancies, eV": {"Nb-rich (where N vacancies cost nothing)": {"r²SCAN": 4.79, "PBEsol": 5.35, "RPBE": 4.36, "optB86b-vdW": 5.06, "r²SCAN in VASP": 4.79}, "N-rich (where Nb vacancies cost nothing)": {"r²SCAN": 3.49, "PBEsol": 3.31, "RPBE": 3.23, "optB86b-vdW": 3.23, "r²SCAN in VASP": 3.51}}, "binding energy of the lowest pair, eV": {"r²SCAN": 0.33, "PBEsol": 0.14, "RPBE": 0.25, "optB86b-vdW": 0.22, "r²SCAN in VASP": 0.35}, "activation energy at a fixed concentration of vacancies, eV": {"r²SCAN": 3.16, "PBEsol": 3.15, "RPBE": 2.99, "optB86b-vdW": 3.02, "r²SCAN in VASP": 3.16}, "the path's highest hop that moves the guest": {"in which": "an atom of Nb moves 2.96 Å and the guest moves 2.59 Å", "its top over the lowest pair, eV": {"r²SCAN": 3.39, "PBEsol": 3.3, "RPBE": 3.19, "optB86b-vdW": 3.23, "r²SCAN in VASP": 3.41}}, "directions": "That barrier is for travel within the (0 0 1) plane or any equivalent. A vacancy that goes further than 5.5 Å from the guest wasn't tried, and might open more directions at that barrier.", "migration barrier in all three dimensions (an upper bound), eV": {"r²SCAN": 3.78, "PBEsol": 3.61, "RPBE": 3.49, "optB86b-vdW": 3.58, "r²SCAN in VASP": 3.8}, "agreement": "r²SCAN, PBEsol, RPBE and optB86b-vdW put the migration barrier from 3.23 to 3.49 eV, a spread of 7% of r²SCAN's value."}, "rates": {"about": "Each is log₁₀ of a rate in s⁻¹, as ν exp(−E/kT) with that functional's energy. ν is 4.2 THz, the frequency in a sine-shaped well of the limiting hop's r²SCAN height, length and mass. That leaves out the entropy and the number of equivalent hops, which can add two or more decades, and an error of 0.1 eV is 0.75 decades at 400 °C.", "one pair's passages over the highest saddle": {"100 °C": {"r²SCAN": -34.5, "PBEsol": -31.9, "RPBE": -31.1, "optB86b-vdW": -31.0}, "400 °C": {"r²SCAN": -13.5, "PBEsol": -12.0, "RPBE": -11.6, "optB86b-vdW": -11.6}, "800 °C": {"r²SCAN": -3.8, "PBEsol": -2.9, "RPBE": -2.6, "optB86b-vdW": -2.6}}}, "the lowest form, in r²SCAN": {"form": "The guest lies off the sites, 1.29 Å from the nearest. Empty sites: Nb (1.3 Å from the guest), Nb (1.8 Å from the guest).", "guest's nearest atoms' distances, Å": {"N": [1.59, 1.59]}, "guest's Bader charge, e": 1.64, "guest's Bader volume, Å³": 2.4, "guest's moment, μB": 0.0, "relaxation volume, Å³": -4.8, "atoms around the guest (x y z from it, Å)": "N 0.93 -1.29 0.08; N -1.29 0.93 0.08; N 0.91 0.92 2.26; Nb 0.87 -1.31 -2.09; Nb -1.31 0.87 -2.09; Nb 0.95 -1.26 2.22; Nb -1.26 0.95 2.22; N -1.30 -1.30 -2.18; N 3.12 0.92 0.08; N 0.92 3.12 0.08; Nb 3.13 -1.22 0.13; Nb -1.22 3.13 0.13"}, "the highest saddle, in r²SCAN": {"on a hop in which": "an atom of Nb moves 2.98 Å", "that atom's nearest atoms' distances, Å": {"N": [2.17, 2.36, 2.37, 2.82], "Nb": [2.67, 2.67]}, "guest's nearest atoms' distances, Å": {"N": [1.69, 1.76, 1.88]}, "guest's Bader charge, e": 1.63, "guest's Bader volume, Å³": 2.3, "guest's moment, μB": 0.0, "relaxation volume, Å³": -7.6, "atoms around the guest (x y z from it, Å)": "N 1.68 0.00 0.15; N -0.59 0.00 -1.66; N -0.52 0.00 1.81; Nb 1.72 2.15 0.00; Nb 1.72 -2.15 0.00; Nb 1.67 0.00 2.34; N -2.88 0.00 0.10; Nb -0.56 2.12 -1.97; Nb -0.56 -2.12 -1.97; Nb -0.55 2.07 2.15; Nb -0.55 -2.07 2.15; Nb 0.98 0.00 -3.16; N 1.63 2.03 -2.14; N 1.63 -2.03 -2.14; Nb -2.74 0.00 -2.00; N 1.64 2.19 2.15; N 1.64 -2.19 2.15"}, "path": {"about": "Energies here are r²SCAN's with the quicker settings, over form A, which is the lowest with the final ones. These hops can be repeated without end, and each round advances the guest by 3.11 Å along [1 1 0] on average.", "forms": {"A": {"energy, eV": 0.0, "form": "The guest lies off the sites, 1.29 Å from the nearest. Empty sites: Nb (1.3 Å from the guest), Nb (1.8 Å from the guest)."}, "B": {"energy, eV": 0.34, "form": "The guest lies off the sites, 0.72 Å from the nearest. Empty sites: Nb (0.7 Å from the guest), Nb (5.3 Å from the guest)."}, "C": {"energy, eV": 0.43, "form": "The guest is on a site of Nb, 0.63 Å from its centre. Empty site: Nb (2.6 Å from the guest)."}, "D": {"energy, eV": 0.9, "form": "The guest is on a site of Nb, 0.46 Å from its centre. Empty site: Nb (4.3 Å from the guest)."}}, "hops": [{"from": "B", "to": "C", "in which": "an atom of Nb moves 2.96 Å and the guest moves 2.59 Å", "top, eV": 3.39}, {"from": "C", "to": "D", "in which": "an atom of Nb moves 2.98 Å", "top, eV": 3.43}, {"from": "D", "to": "D", "in which": "the guest moves 0.93 Å", "top, eV": 1.09}, {"from": "D", "to": "C", "in which": "an atom of Nb moves 2.98 Å", "top, eV": 3.43}, {"from": "C", "to": "B", "in which": "an atom of Nb moves 2.96 Å and the guest moves 2.59 Å", "top, eV": 3.39}]}, "run_times": ["r²SCAN relaxation of the perfect supercell, in our DFT code (112 atoms): 61 s on 16 vCPUs (AMD EPYC).", "r²SCAN single points at the full cutoff, on the fine mesh with a search for lower electronic states, and on the coarse mesh, in our DFT code, 2 runs (111 to 112 atoms): 877 to 1,091 s each on 16 vCPUs (AMD EPYC).", "single points in PBEsol, RPBE, optB86b-vdW, in our DFT code, 2 runs (111 to 112 atoms): 123 to 143 s each on 8 vCPUs (AMD EPYC).", "relaxations of a reference crystal or molecule in each functional, in our DFT code, 8 runs (1 to 7 atoms): 6 to 106 s each on 8 vCPUs (AMD EPYC).", "a search for forms and paths with the learned potential PET-OMat-S 1.0, which only proposes structures (111 atoms): 688 s on 8 vCPUs (Intel Xeon).", "a stretch of the search for the lowest path, which is many r²SCAN relaxations and elastic bands, in our DFT code (111 atoms): 473 s on one H100.", "r²SCAN single points at the full cutoff, on the fine mesh with a search for lower electronic states, and on the coarse mesh, in our DFT code, 7 runs (111 to 112 atoms): 39 to 56 s each on one H100.", "single points in PBEsol, RPBE, optB86b-vdW, in our DFT code, 2 runs (111 to 112 atoms): 14 to 30 s each on one H100.", "a search for single sites' forms with the learned potential PET-OMat-S 1.0, which only proposes structures, 2 runs (111 to 112 atoms): 190 to 933 s each on 4 vCPUs (AMD EPYC).", "r²SCAN relaxations of one site, in our DFT code, 2 runs (111 to 112 atoms): 392 to 590 s each on 8 vCPUs (AMD EPYC, AMD EPYC 9755)."]}